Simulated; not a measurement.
{"formula": "Na5Sm4Si4O16F", "space_group": "I-4", "property": "dielectric response", "method": {"name": "r²SCAN perturbation theory, at 0 K", "program": "our DFT code", "known_error": "In our tests against measurements, in r²SCAN, electronic permittivities of main-group and closed-shell compounds were typically 4% too high (65 crystals), and static ones under 20 were 4% off (85, mostly measured at room temperature); in oxides with 4f in the core, three electronic ones were within 7% and four static ones under 30 were 1 to 22% off."}, "notes": ["The indices and the reflectance, at normal incidence, hold well below the gap and above the vibrations, and the polarisability is by Clausius and Mossotti's relation. A single permittivity is a mean over directions, and the single index and the reflectance follow from the mean electronic permittivity. The principal indices are listed lowest first, and the birefringence is their spread.", "Tensors have x along a and y in the plane of a and b, and a Born tensor is that of the atom at its site's listed position, with a row for each direction of the field. An element's sites are numbered in the structure's order.", "The listed frequencies are harmonic, at Γ and transverse, with each degenerate set given once. Stability away from Γ wasn't calculated.", "The static permittivity is for a cell that keeps its shape, so it leaves out any part from a piezoelectric strain.", "The remaining notes are on the crystal's structure and ground state.", "Sm is calculated as trivalent, with its 4f electrons held in the core, so their moment and levels are left out. Its PAW file is pslibrary's, regenerated with an added f projector that was set by agreement with VASP.", "Sm's empty 4f level may really lie below the conduction band, and narrow the gap.", "The gap in r²SCAN is usually too narrow, unless a real 4f level lies inside it."], "structure": {"cell": {"a": 11.768, "c": 5.455}, "sites": [["Na", "2a", 0, 0, 0], ["Na", "8g", 0.0889, 0.3944, 0.4866], ["Sm", "8g", 0.1164, 0.8167, 0.4773], ["Si", "8g", 0.1026, 0.2474, 0.9898], ["O", "8g", 0.035, 0.2116, 0.7413], ["O", "8g", 0.0477, 0.1849, 0.2273], ["O", "8g", 0.1075, 0.3851, 0.0239], ["O", "8g", 0.2026, 0.7671, 0.0591], ["F", "2b", 0, 0, 0.5]], "relaxed_in": "r²SCAN", "starting_structure": "a calculated one from the Materials Project"}, "values": {"static_permittivity": 11.8, "electronic_permittivity": 2.99, "ionic_permittivity": 8.8, "refractive_index": 1.73, "principal_refractive_indices": [1.726, 1.726, 1.738], "birefringence": 0.012, "reflectance_below_the_gap": 0.071, "electronic_polarisability_Å3_per_formula_unit": 36.0, "static_permittivity_tensor": [[9.94, 0, 0], [0, 9.94, 0], [0, 0, 15.5]], "electronic_permittivity_tensor": [[2.98, 0, 0], [0, 2.98, 0], [0, 0, 3.02]], "born_charges_e": [{"site": "Na1", "mean": 1.13, "tensor": [[1.12, 0.02, 0], [-0.02, 1.12, 0], [0, 0, 1.14]]}, {"site": "Na2", "mean": 1.14, "tensor": [[1.17, 0.05, 0], [0.07, 1.18, 0.01], [-0.01, 0.01, 1.07]]}, {"site": "Sm", "mean": 3.76, "tensor": [[4.14, -0.17, -0.17], [-0.16, 3.5, 0], [-0.07, -0.07, 3.64]]}, {"site": "Si", "mean": 2.92, "tensor": [[2.74, 0.45, -0.03], [0.4, 2.63, 0.09], [-0.1, -0.02, 3.38]]}, {"site": "O1", "mean": -2.03, "tensor": [[-2.32, -0.04, -0.56], [-0.07, -1.32, -0.43], [-0.52, -0.41, -2.44]]}, {"site": "O2", "mean": -2.0, "tensor": [[-2.18, -0.15, 0.39], [-0.09, -1.36, 0.42], [0.4, 0.47, -2.46]]}, {"site": "O3", "mean": -1.78, "tensor": [[-1.89, -0.18, -0.01], [-0.14, -2.11, -0.09], [0.01, -0.11, -1.34]]}, {"site": "O4", "mean": -1.94, "tensor": [[-1.86, 0.27, 0.33], [0.21, -2.05, 0.02], [0.35, 0, -1.91]]}, {"site": "F", "mean": -1.41, "tensor": [[-1.66, -0.05, 0], [0.05, -1.66, 0], [0, 0, -0.9]]}], "infrared_active_frequencies_cm-1": [72, 81, 100, 108, 115, 124, 125, 146, 151, 160, 167, 169, 187, 191, 205, 206, 218, 225, 228, 229, 254, 271, 280, 300, 304, 318, 379, 390, 407, 434, 494, 503, 519, 532, 561, 561, 847, 854, 893, 899, 927, 929, 956, 966], "permittivity_that_each_adds": [0.76, 0.06, 1.21, 0.04, 0.1, 0.0, 0.01, 0.51, 0.02, 0.54, 0.25, 0.02, 0.29, 1.29, 0.05, 0.31, 0.99, 0.04, 0.19, 0.19, 0.16, 0.08, 0.56, 0.22, 0.01, 0.01, 0.0, 0.0, 0.0, 0.0, 0.01, 0.27, 0.05, 0.05, 0.01, 0.01, 0.0, 0.05, 0.13, 0.0, 0.0, 0.21, 0.1, 0.0], "other_optical_frequencies_cm-1": [97, 107, 117, 146, 156, 168, 179, 208, 222, 239, 256, 312, 385, 409, 500, 515, 539, 843, 899, 923, 967], "highest_polar_longitudinal_frequency_cm-1": 1034}, "ground_state": {"method": "r²SCAN", "program": "our DFT code", "energy_above_hull_meV_per_atom": 0, "magnetic_order_without_4f_moments": "none"}, "notes_on_the_results": {"notes": ["Of the 8.80 that the ions add to the mean permittivity, 1.29 comes from the vibration at 191 cm⁻¹ (kinetic energy 68% O and 21% Sm), 1.21 from that at 100 cm⁻¹ (85% Na) and 0.99 from that at 218 cm⁻¹ (59% O, 18% Si and 11% Na). The lowest vibration that adds 0.1 or more is at 72 cm⁻¹ (62% Na, 16% Sm and 14% O), and adds 0.76. The polar vibrations' mean frequency, weighted by what each adds and taken over inverse squares, is 141 cm⁻¹.", "The lowest optical vibration's kinetic energy is 62% Na, 16% Sm and 14% O, and the highest one's 58% O and 41% Si."]}, "run_times": {"this_property": ["Our DFT code, r²SCAN DFPT Γ-point phonons, permittivity and Born charges with their ground state (30 atoms, 24 k-points): 16 min on 16 vCPUs (Intel Xeon)."]}}